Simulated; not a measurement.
{"formula": "Yb2S3", "space_group": "R-3c", "property": "plasma frequency and Fermi velocity", "method": {"name": "r²SCAN", "program": "The DFT code and BoltzTraP2 26.3.1", "known_error": "In our tests on 28 metals, its plasma frequencies missed the measured ones by 13% in the median and were mostly too high, most of all in the magnets Fe and FeSn, at 1.7 and 2.6 times the measured."}, "notes": ["BoltzTraP2 interpolated the bands from 1276 irreducible k-points. The sums over the Fermi surface are at 300 K, without spin–orbit coupling, averaged over magnetic domains. The plasma frequency is Drude's, unscreened. All electrons are taken to have one mean free path λ, which isn't calculated. Correlations that make electrons heavier are left out.", "These are the figures of the magnetic order that is given, and can change much with that order.", "The remaining notes are on the crystal's structure and ground state.", "A real form can lie above another if it is made at high pressure or temperature. DFT can also misrank two forms, as r²SCAN puts rutile above anatase, and hcp Co above bcc.", "r²SCAN binds trivalent Yb too weakly, by about 0.6 eV for each Yb atom beyond its usual error, and divalent YbCl₂ by 0.4, in our tests against measurement. It also puts Yb's filled 4f levels too high, which narrows the gap of a compound of divalent Yb or closes it.", "r²SCAN can give a metal moments that are too large, or that the real one lacks, and can choose the wrong order."], "caution": "The crystal's structure or ground state is in some doubt; see the notes after the results.", "structure": {"cell": {"a": 6.807, "c": 18.219}, "sites": [["Yb", "12c", 0, 0, 0.151], ["S", "18e", 0.3028, 0, 0.25]], "relaxed_in": "r²SCAN", "starting_structure": "a measured one from the Crystallography Open Database"}, "values": {"plasma_frequency_eV": 0.67, "rms_fermi_velocity_1e5_m_per_s": 1.14, "resistivity_times_mean_free_path_1e-16_ohm_m2": 192, "lowest_plasma_frequency_eV": 0.47, "highest_plasma_frequency_eV": 0.74, "resistivity_times_mean_free_path_along_best_axis_1e-16_ohm_m2": 166, "resistivity_times_mean_free_path_along_worst_axis_1e-16_ohm_m2": 278}, "ground_state": {"method": "r²SCAN", "program": "dft", "energy_above_hull_meV_per_atom": 96, "magnetic_order": "antiferromagnetic"}, "notes_on_the_results": {"notes": ["The plasma frequency is 0.74 eV in the ab plane and 0.47 along c, with a root mean square of 0.67. On their own k-mesh, these sums have 0.32 states per eV and atom at the Fermi level.", "The resistivity times λ is 166 × 10⁻¹⁶ Ω m² in the ab plane and 278 along c, with a harmonic mean of 192.", "The remaining notes are on the crystal's structure and ground state.", "Another structure of this formula, one from the Materials Project in space group Pnma, lies 18 meV per atom below the crystal.", "A distortion to a lower symmetry strains the crystal by up to 1.1% and shifts atoms by up to 0.05 Å, which is averaged out in the structure that is given.", "With an open 4f shell on Yb, the crystal may really have a gap: in our tests r²SCAN left none in NaYbS₂, to which HSE06 gave 2.2 eV.", "Spin–orbit coupling takes the ground state's density of states at the Fermi level from 0.38 to 0.47 per eV per atom."]}, "run_times": {"this_property": ["r²SCAN single point with band energies, 8 runs (10 atoms, 448 k-points, spin-polarised): from 96 s (bands at 226 k-points) to 2.1 min (bands at 320 k-points) on 16 vCPUs (AMD EPYC), summing to 15 min.", "BoltzTraP2, band interpolation and Boltzmann transport, 3 runs (10 atoms, 10 bands): from 4 s (172 irreducible k-points) to 10 s (1,276 irreducible k-points) on 4 vCPUs (AMD EPYC), summing to 18 s.", "Together these used 3.9 vCPU-hours."]}}